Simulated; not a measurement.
{"formula": "Rb2PdWS4", "space_group": "Fddd", "property": "Bader charges", "method": {"name": "r²SCAN+rVV10, with Bader's analysis of the density", "program": "our DFT code", "known_error": "In our tests on over 100 crystals, our DFT code's and VASP's mean charges of an element differed by 0.01 e in the median, and by about 0.3 e at most, in perchlorates, where our DFT code's match a calculation with all the electrons."}, "notes": ["A Bader charge is not an oxidation state: in a salt it's usually smaller, and in an alloy it also counts how the atoms share the space.", "Our own script averages the atoms' charges, and gives any maximum of the density on a bond between two like atoms of a non-metal or metalloid to those atoms.", "The values leave out spin–orbit coupling."], "caution": "The crystal's structure or ground state is in some doubt; see the notes after the results.", "structure": {"origin_choice": 2, "cell": {"a": 5.584, "b": 13.299, "c": 23.324}, "sites": [["Rb", "16g", 0.125, 0.125, 0.3013], ["Pd", "8a", 0.125, 0.125, 0.125], ["W", "8b", 0.125, 0.125, 0.625], ["S", "32h", 0.0976, 0.2748, 0.8195]], "relaxed_in": "r²SCAN+rVV10", "starting_structure": "a calculated one from the Alexandria database"}, "values": {"mean_charges_e": {"Rb": 0.84, "Pd": 0.03, "W": 1.67, "S": -0.84}, "mean_basin_volumes_Å3": {"Rb": 28.4, "Pd": 21.0, "W": 14.9, "S": 31.0}}, "ground_state": {"method": "r²SCAN+rVV10", "program": "our DFT code", "energy_above_hull_meV_per_atom": 15, "magnetic_order": "none"}, "notes_on_the_results": {"notes": ["The remaining notes are on the crystal's structure and ground state.", "At its size, the gap in r²SCAN+rVV10 is typically 20 to 40% too narrow, by our tests, and can be under half the real one."]}, "run_times": {"this_property": ["Our DFT code, r²SCAN+rVV10 single point with Bader charges (16 atoms, 120 k-points): 11 s on 16 vCPUs (AMD EPYC)."]}}